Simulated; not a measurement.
{"formula": "La4CuGa", "space_group": "P2_1/m", "property": "optical response and colour of a metal", "method": {"name": "r²SCAN", "program": "dft", "known_error": "In our tests on 21 metals, its reflectance near 633 nm missed the measured one by 4 percentage points in the median, but by 19 to 28 in copper, TiN and AuAl₂, and in an earlier test by 38 in VN."}, "notes": ["The spectrum is that of independent particles, without local fields or spin–orbit coupling. The free electrons' damping isn't calculated, but taken as 0.1 eV. The transitions between bands are smeared by 0.1 eV, and their lifetimes, which would smooth peaks and dips, are left out.", "A reflectance is a flat surface's at normal incidence, and the colour is that of its mirror reflection in daylight. They and ε are means over polarisations. The film is free-standing and has that mean ε, and the sunlight is AM1.5G. The sphere is far smaller than the wavelength, and a value for a range is a mean over photon energy.", "r²SCAN misplaces the f levels of La, so the transitions from or to them are unreliable.", "The lowest plasmon is taken as the first energy at which ε₁ rises through zero with an ε₂ under 2, or under 5 if that zero is sharp. The strongest peak of energy loss can lie far higher. Over 8 eV ε₁ often grazes zero, so the plasmon can be many eV wide, and another zero could have counted. Its energy hasn't been tested against measurement."], "values": {"unscreened_plasma_energy_of_free_electrons_eV": 2.37, "least_unscreened_plasma_energy_over_polarisations_eV": 2.31, "polarisation_of_plasmon_and_onset": "none, as they are those of the mean ε", "lowest_plasmon_eV": 10.98, "interband_onset_eV": null, "reflectance_percent": {"450 nm": 60, "550 nm": 66, "633 nm": 66, "650 nm": 66}, "permittivity_at_633_nm": {"ε1": -10, "ε2": 25}, "interband_ε2": {"0.5 eV": 80, "0.75 eV": 57, "1 eV": 49, "1.25 eV": 43, "1.5 eV": 35, "2 eV": 24, "3 eV": 10, "5 eV": 5.3}, "plasmonic_quality_−ε1/ε2_at_633_nm": 0.41, "colour_CIELAB": {"L*": 85, "a*": -1, "b*": 5, "C*": 5}, "sunlight_absorbed_by_an_opaque_piece_percent": 35, "daylight_through_a_10_nm_film_percent": 21, "width_of_hyperbolic_range_eV": 0.0, "absorption_of_a_small_sphere_in_water_um2_per_um3": {"400 to 700 nm": 17, "700 to 1350 nm": 3.8}, "mean_interband_ε2_from_800_to_2500_nm": 50}, "structure": {"cell": {"a": 5.344, "b": 7.369, "c": 8.881, "beta": 98.98}, "sites": [["La", "2e", 0.1664, 0.25, 0.0501], ["La", "2e", 0.791, 0.25, 0.6192], ["La", "4f", 0.3282, 0.5201, 0.7197], ["Cu", "2e", 0.649, 0.25, 0.9455], ["Ga", "2e", 0.2252, 0.25, 0.4126]], "relaxed_in": "r²SCAN", "starting_structure": "a calculated one from the Alexandria database"}, "ground_state": {"method": "r²SCAN", "program": "dft", "energy_above_hull_meV_per_atom": 45, "magnetic_order": "none"}, "notes_on_the_results": {"notes": ["The free electrons' plasma energy is 2.37 eV (2.5 at 25° from a, 2.3 at 16° from c and 2.3 along b). The mean ε₁ first rises through zero at 0.41 eV, but with an ε₂ of 100 that is too damped to count as a plasmon. The lowest zero that is sharp, or has little loss, is the plasmon at 10.98 eV.", "The mean ε₂ of the transitions between bands is already over 1 at 0.3 eV, the lowest energy that is looked at, so no onset is given. A clear window, in which it stays under 1 just above the plasmon, is looked for only where the plasmon lies under 5 eV.", "At 633 nm, depending on the polarisation, the reflectance runs from 65 to 67%, a contrast of 2 points.", "The absorption of a small sphere of it in water has no strong, clear peak between 0.5 and 5 eV, but rises to 99 μm² per μm³ by 5 eV. The sphere's plasmon needs ε₁ near −3.5 and a small ε₂.", "From 0.89 eV to 1.36 eV, ε₁ is negative for one polarisation and positive for another, and that is the widest of several such stretches. But to count as hyperbolic it has to be larger in size than ε₂ in both, and no such range is 0.05 eV wide. Within that stretch it comes nearest at 1.10 eV, where ε is −7.8 + 52i nearly perpendicular to the ab plane and 6.4 + 44i at 4° from a."]}, "run_times": {"this_property": ["r²SCAN single point with independent-particle optics (12 atoms, 180 k-points, 267 bands, k·p interpolation between the k-points): 1.7 min on 16 vCPUs (AMD EPYC)."]}}